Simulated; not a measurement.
{"formula": "TiTe2", "space_group": "P-3m1", "property": "barrier to an atom's migration", "of": {"atom": "Te", "mechanism": "vacancy", "path": "the easiest"}, "method": {"name": "r²SCAN+rVV10 in a supercell, on paths from nudged elastic bands in the learned potential PET-MAD", "program": "The DFT code, with UPET 0.3.1 and ASE 3.30 for the paths"}, "notes": ["The barrier is the least energy, above the lowest form of one isolated vacancy, at which the hops that were found join into an endless path. The energy to make the vacancy, its binding to other defects, and zero-point motion are left out.", "The supercell has 54 atoms and repeats every 11.3 Å, with the crystal's lattice held. The vacancy is neutral, since the crystal is a metal.", "The potential's own figures and the size corrections come from structures that the learned potential PET-MAD relaxed and DFT didn't. The potential was trained on r²SCAN.", "Each energy has its own size correction, for the strain between the defect and its periodic copies, which the potential finds in a cell of 324 atoms.", "The search follows a limited number of forms and hops, and can miss a lower path.", "Fixed settings of the search for hops, unless a run says otherwise: BFGS relaxes the defect's forms to 0.015 eV/Å or for 150 steps, whichever comes first. Each hop is first relaxed halfway along, in up to 5 of the roomiest ways past the atoms in between. Only hops that may bear on a barrier, and a few more, get a band, by one of those ways. Another way gets one only if its middle lies below that band's top, so a lower way can be missed. A band starts with 5 to 9 images between its ends, and has springs of 1 eV/Å² and the improved tangent. FIRE moves it to 0.3 eV/Å or for 25 steps, and then, with its top image climbing and looser limits for the others, to 0.04 eV/Å or for 80 steps. A band that passes a resting place is split there. A top image that hasn't settled is then moved on its own, by BFGS. A hop is given up if its ends relax to other places, if over 0.12 eV/Å is left on its top image, or if an atom jumps over 2.2 Å between images. In a larger cell BFGS relaxes each form and saddle to 0.01 eV/Å or for 110 steps, with a saddle kept from moving along its band. Any band still running 120 minutes into the search is stopped, and so is any relaxation at 180 minutes.", "Fixed settings of DFT's correction of a hop: it takes up to 10 quasi-Newton steps, which start from the potential's force constants and move no atom over 0.2 Å. They end once the next is predicted to change the energy by under 0.02 eV, or 0.06 after the last that is allowed, and that change is added. A saddle whose first forces reach 0.15 eV/Å (rms) is also tested by a step off it, if any step is left.", "The values leave out spin–orbit coupling."], "caution": "Some of these results are doubtful; see the notes after them.", "values": {"barrier_eV": 1.03, "path_crosses_the_crystal": "in the ab plane", "hops_calculated_in_DFT": [{"between": "two Te sites", "length_Å": 3.78, "direction": "along a", "saddle_above_the_lowest_form_eV": 1.03}, {"between": "two Te sites", "length_Å": 4.04, "saddle_above_the_lowest_form_eV": 1.28}], "neighbours_of_the_moving_atom": {"at_the_limiting_saddle": "3 Ti at 2.64 to 2.94 Å and 4 Te at 3.20 to 3.62 Å", "nearest_other_atom_there": "Te at 4.59 Å", "nearest_Ti_there_had_they_not_moved": "2.21 to 3.06 Å", "nearest_Ti_when_it_is_on_its_lattice_site": "3 at 2.77 Å"}, "size_correction_in_the_barrier_eV": -0.16, "by_the_learned_potential_alone": {"barrier_eV": 1.14, "energies_along_the_limiting_hop_without_size_correction_eV": [0.0, 0.29, 0.92, 1.26, 1.29, 1.27, 0.98, 0.35, 0.0], "limiting_hop_bows_by_Å": 0.4}}, "structure": {"cell": {"a": 3.78, "c": 6.622}, "sites": [["Ti", "1a", 0, 0, 0], ["Te", "2d", "1/3", "2/3", 0.2565]], "relaxed_in": "r²SCAN+rVV10", "starting_structure": "a measured one from the Crystallography Open Database"}, "ground_state": {"method": "r²SCAN+rVV10", "program": "dft", "energy_above_hull_meV_per_atom": 0, "magnetic_order": "none"}, "notes_on_the_results": {"notes": ["For the vacancy, DFT's energy is that of a structure which the potential relaxed and DFT didn't, since DFT's forces on it were already small.", "On the potential's vacancy and saddle, r²SCAN+rVV10 found forces of 0.06 eV/Å (rms). Relaxing the saddle in r²SCAN+rVV10 moved atoms by up to 0.06 Å. That took 1 step for the saddle.", "Of 5 candidate hops, the potential has a finished band for each. With no correction for the cell's size, it has the limiting hop's top at 1.29 eV. The lowest hops that this calculation left to the potential are one of 3.89 Å, with its top at 2.77 eV; one of 5.43 Å, at 3.35 eV; one of 5.53 Å, at 3.61 eV.", "Joining hops into one network in all three directions takes 2.61 eV, by a calculation that rests partly on structures which only the potential relaxed.", "To the potential this lattice is squeezed, with a mean pressure of 1.0 GPa, which can shift its own values.", "In the supercell the potential has 1.29 eV for the saddle that limits its own easiest path, and on the same structures, with no atom moved, a second potential, PET-OMat, has 1.21 eV.", "The remaining notes are on the crystal's structure and ground state.", "Only estimates put some other structures of this formula higher, so one may still be lower. They rest on stored DFT results in the DFT code's r²SCAN, shifted by a fit to the scale of the DFT code's r²SCAN+rVV10. Only the shift depends on structures that a learned potential relaxed."]}, "run_times": {"this_property": ["The learned potential PET-MAD, relaxations and nudged elastic bands for a vacancy's hops, then single points of the smaller cell in PET-OMat (53 atoms, at least 5 paths, minima and saddles relaxed again with 323 atoms): 5.8 min on 16 vCPUs (AMD EPYC).", "The learned potential PET-MAD, finite-difference Hessian to precondition DFT's steps, 3 runs (53 atoms): 34 to 45 s each on 4 vCPUs (AMD EPYC), summing to 2.0 min.", "r²SCAN+rVV10 single point, 5 runs (53 atoms, 4×4×4 k-mesh): 68 s to 2.7 min each on 16 vCPUs (AMD EPYC), summing to 9.9 min.", "Together these used 4.3 vCPU-hours."]}}